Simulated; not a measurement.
{"film": "amorphous In–Ga–Zn oxide (In:Ga:Zn = 1:3:2)", "defect": "one added H", "method": "Plane-wave PAW DFT in VASP 6.6.1, with the potentials In_d, Ga_d_GW, Zn, O and H, at 450 eV, in a periodic amorphous cell of about 72 metal atoms, made self-consistent at the one k-point (¼, ¼, ¼). Each run begins with a rough one in PBEsol, which in a charged cell gives a BRMIX warning, as it starts from neutral atoms. Every run is a single point at a structure that r²SCAN relaxed in our DFT code, in a cell that a learned potential had quenched. A defect's structure is a minimum from a search about one site. It needn't be the lowest there, nor its charge the stable one. The cell has one defect for about 100 O, and a uniform background cancels any charge. Its O are matched to the perfect film's by the least movement, which also names any vacant site, and a distance from the defect is from the nearest of that site and its H. r²SCAN and LAK are meta-GGAs, and HSE06 is a screened hybrid. A shift is a core electron's binding energy, as XPS sees it, less its element's mean in the perfect cell. An initial-state shift has no hole, and is that of the depth of r²SCAN's 1s level, for the metals too. A shift with the hole comes from the cost in total energy of taking an electron from one atom's O 1s, In 3d, Ga 2p or Zn 2p shell and out of the cell, while the valence electrons relax, without spin, and the atoms and the other core electrons are held. That cost less the 1s level's depth is set against its mean over eight O, or two atoms of that metal, drawn at random from the perfect cell, and the difference is added to the initial-state shift. A defect's cell is aligned with the perfect one on the levels of the half of the atoms that lie furthest from the defect. The atoms described are any hydroxyl's O, the nearest metal to any H on metal and, where electrons are trapped, the nearby metal or pair of metals whose spheres gain most s electrons in r²SCAN. Beside an H, those must also match the metals that hold the electrons in our DFT code. If that leaves no O or no metal, the most changed one is added, which is that within 4 Å whose 1s level the defect moves most, up or down. In, Ga and Zn count as bonded to O within 2.65, 2.35 and 2.5 Å, and to H within 2.45, 2.2 and 2.25, and H to O within 1.3.", "film's_making": "The film is modelled by 8 cubic, periodic and stoichiometric cells of 168 atoms, with no surface and no hydrogen of their own. A learned potential cooled each from a melt, at 10 K/ps from 1,900 to 700 K, at no pressure. r²SCAN relaxed the cells to zero pressure, though a cube keeps a shear stress of about 1 GPa, and aged them: it put a vacancy (neutral, and +2) or a proton at each O, or a hydride beside each metal atom, relaxed, undid that and relaxed again, and kept any form that was over 0.04 eV lower with no O–O or metal–metal bond. A wider search can still find lower ones. A sputtered or ALD film isn't made so, and its structure may differ.", "known_errors": "An initial-state shift can have the wrong sign beside a defect: in our first 450 or so defects, r²SCAN's hole added 0.4 to 1.0 eV at a hydroxyl, and took 0.3 to 1.0 eV from a metal with trapped electrons, 0.2 ± 0.1 from a hydride's metal and 0.1 ± 0.2 from an O beside a vacancy. Beside a charged defect that was alone, with no free carriers, the shifts would be roughly 0.2 eV higher for each positive charge and lower for each negative one, which can be 100% of them, and that isn't added. The few drawn atoms leave the zero of the shifts with a hole unsure by about 0.04 eV, or 8% of a shift of 0.5 eV. In five defects' cells, a cutoff of 600 eV or four k-points moved r²SCAN's shifts by at most 0.01 eV, or 2% of their mean size. Between gases, such shifts were within about 5% of those of PySCF with all electrons, though each metal had only two or three gases. No larger cell was tried, and no second code has repeated a film.", "lab_check": "Against hydroxyls' measured O 1s shifts in eight crystalline hydroxides and oxyhydroxides, r²SCAN's were 14% (0.16 eV) off on average, mostly too small, which passes our bar of 25%. LAK's and HSE06's were 12% off. In amorphous InGaZnO₄, ZnGa₂O₄ and ZnAl₂O₄, seven separations of O 1s from a metal's line, less the same in that metal's own oxide, were 92% (0.23 eV) off in r²SCAN, which misses that bar, though the sources themselves scatter by 0.1 to 0.3 eV. The shifts of metal–metal bonds in GaSe and InSe had the right sign and were 33% too small, but are too few for a test. No shift at a vacancy or a hydride was checked.", "series": "XPS shifts: added H atoms in amorphous In–Ga–Zn oxide (In:Ga:Zn = 1:3:2)", "cell": {"name": "cell 6, site 134", "atoms_with_no_defect": "In12 Ga36 Zn24 O96", "side_Å": 12.77, "film's_density_g/cm³": 5.48}, "charge": "+1", "hydrogen_is": "a hydroxyl", "atoms_within_4_Å_of_the_defect_or_described_below,_by_their_numbers_in_this_cell,_xyz_in_Å": "H 168: 0.00 0.00 0.00; O 99: 0.52 -0.68 -0.47; O 97: -0.71 1.98 0.47; O 139: -0.22 -1.06 2.11; Ga 12: 1.41 -0.09 -2.00; In 6: 1.29 -2.01 1.10; Ga 22: -0.80 2.17 -1.34; O 166: 0.87 1.67 -2.03; O 147: -2.03 0.83 -1.84; Zn 51: 1.18 2.38 1.10; O 134: -2.72 -0.02 1.10; Ga 16: -1.98 -1.40 2.04; Ga 15: -3.23 0.13 -0.65; O 77: 2.75 1.26 1.60; Ga 38: -2.03 2.54 1.71; O 110: 2.63 -2.55 -0.33; Zn 59: -0.28 -2.60 -2.59; O 141: 0.96 -1.27 -3.33", "atoms": [{"line": "O 1s of atom 99", "is": "a hydroxyl's O", "neighbours_(and_how_many_O_each_metal_has)": "Ga at 1.87 Å (4 O), In at 2.20 Å (5 O); H at 0.975 Å", "from_the_defect_Å": 0.97, "in_the_perfect_film": "Ga at 1.83 Å (4 O), Zn at 2.03 Å (5 O), In at 2.14 Å (5 O)", "moved_from_there_Å": 0.73, "initial-state_shift_in_r²SCAN_eV": 0.96, "of_which_the_change_from_the_perfect_film_eV": 1.42, "shift_with_the_hole_eV": {"r²SCAN": 1.63, "LAK": 1.77, "HSE06": 1.67}}, {"line": "Zn 2p of atom 59", "is": "the most changed metal within 4 Å", "neighbours": "O at 1.93, 1.97, 2.04 and 2.16 Å; nearest metal Zn at 2.68 Å", "from_the_defect_Å": 3.68, "in_the_perfect_film": "O at 1.97, 2.03, 2.17, 2.17 and 2.27 Å; nearest metal Zn at 2.74 Å", "moved_from_there_Å": 0.27, "initial-state_shift_in_r²SCAN_eV": 0.17, "of_which_the_change_from_the_perfect_film_eV": 0.38, "shift_with_the_hole_eV": {"r²SCAN": 0.21, "LAK": 0.24, "HSE06": 0.21}}], "other_atoms_within_4_Å": {"columns": "the atom (and its neighbours), its distance from the defect in Å, its initial-state shift in r²SCAN, and the change in that from the perfect film, in eV", "rows": ["O 97 (Ga2Zn) 2.15 0.20 0.25", "O 139 (In2Ga) 2.37 -0.47 -0.01", "Ga 12 (4 O) 2.44 0.37 0.26", "In 6 (5 O) 2.63 0.14 0.17", "Ga 22 (4 O) 2.68 0.26 0.17", "O 166 (Ga2Zn) 2.77 0.55 0.07", "O 147 (Ga3) 2.87 0.76 0.14", "Zn 51 (4 O) 2.87 -0.15 0.10", "O 134 (Ga2Zn) 2.93 0.14 0.06", "Ga 16 (4 O) 3.17 0.09 0.04", "Ga 15 (4 O) 3.29 0.24 0.05", "O 77 (InGaZn) 3.42 0.05 0.07", "Ga 38 (4 O) 3.68 0.05 0.13", "O 110 (InGaZn) 3.68 -0.29 0.09", "O 141 (GaZn2, was GaZn3) 3.69 -0.17 0.19"]}, "initial-state_shifts_in_r²SCAN_of_the_cell's_95_O_other_than_a_hydroxyl's": {"mean_change_from_the_perfect_film_of_the_8_within_4_Å_eV": 0.1, "greatest_eV": {"here": 0.83, "at_the_same_sites_in_the_perfect_film": 0.85}, "number_over_+0.8_eV": {"here": 1, "at_the_same_sites_in_the_perfect_film": 1}}, "rough_addition_to_the_shifts_beside_the_defect_if_it_were_alone,_with_no_background_or_free_carriers,_as_a_point_charge_in_the_film's_calculated_static_permittivity_eV": 0.23, "mean_seconds_for_one_hole_on_16_vCPUs,_with_the_last_two_starting_from_r²SCAN's_orbitals": {"the start in PBEsol": 262, "r²SCAN": 403, "LAK": 387, "HSE06": 2823}, "run_times": ["r²SCAN ground state, with core levels and field gradients, in VASP, 2 runs (168 to 169 atoms): 783 to 1,169 s each on 16 vCPUs (AMD EPYC).", "single points with a core hole in r²SCAN, then LAK, then HSE06, in VASP, 2 runs (169 atoms): 3,385 to 4,367 s each on 16 vCPUs (AMD EPYC, Intel Xeon).", "LAK ground state, with core levels and field gradients, in VASP (169 atoms): 1,249 s on 16 vCPUs (AMD EPYC).", "HSE06 ground state, with core levels and field gradients, in VASP (169 atoms): 3,366 s on 16 vCPUs (AMD EPYC)."]}